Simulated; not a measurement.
{"formula": "Zn2NiF6", "space_group": "C2/m", "property": "electric field gradients and quadrupole couplings", "method": {"name": "r²SCAN+U (U = 2.4 eV on Ni)", "program": "our DFT code", "known_error": "In our tests on 74 crystals, none a known magnet or with a U, 83 quadrupole couplings lay typically 10% from the measured ones, but small ones can be far off, and in four salts with nearly degenerate d orbitals Fe's Mössbauer splittings were mostly 1.6 to 3 times too large."}, "notes": ["The gradients are for atoms at rest. Vzz is the tensor's principal value of largest size. A coupling is the size of eQVzz/h, for the isotope's tabulated quadrupole moment Q (Stone, IAEA, INDC(NDS)-0833, 2021). A site's number counts its element's sites in the structure's order.", "The gradient at Ni is less sure than the known error says. In our repeats of gradients over 0.3 × 10²¹ V/m² that passed our other checks, our DFT code's and VASP's sizes differed by over a quarter at 17 of 48 sites of Ni and 12 of 44 of Ir, against 4% of all others.", "The gradients are those of the magnetic state, whose order, uneven filling of the orbitals or slight distortion can give a site a gradient or an asymmetry that the structure's symmetry forbids. Where it makes a site's atoms differ, the largest is given. An NQR line leaves out the hyperfine field of that order, which would split it.", "The remaining notes are on the crystal's structure and ground state.", "In our tests on five chlorides and bromides, the gap in r²SCAN with a U was up to 1.5 eV too narrow. We have tested no fluoride, whose gap may be several eV too narrow.", "r²SCAN+U can choose the wrong magnetic order, or give one to a crystal that really has none."], "caution": "Some of these results are doubtful; see the notes after them.", "values": {"sites": {"Zn": {"Vzz_1e21_V_per_m2": -4.91, "asymmetry": 0.94, "Vzz_axis": "along b", "isotope": "67Zn", "quadrupole_coupling_size_MHz": 14.5, "highest_NQR_line_MHz": 3.87}, "Ni": {"Vzz_1e21_V_per_m2": -8.36, "asymmetry": 0.05, "isotope": "61Ni", "quadrupole_coupling_size_MHz": 32.7, "highest_NQR_line_MHz": 16.4}, "F1": {"Vzz_1e21_V_per_m2": -9.12, "asymmetry": 0.81}, "F2": {"Vzz_1e21_V_per_m2": 8.69, "asymmetry": 0.69}, "F3": {"Vzz_1e21_V_per_m2": -7.36, "asymmetry": 0.24}}}, "structure": {"cell": {"a": 10.172, "b": 3.637, "c": 6.538, "beta": 116.48}, "sites": [["Zn", "4i", 0.1759, 0, 0.6377], ["Ni", "2a", 0, 0, 0], ["F", "4i", 0.0062, 0, 0.7067], ["F", "4i", 0.297, 0, 0.4146], ["F", "4i", 0.3652, 0, 0.9208]], "relaxed_in": "r²SCAN+U (U = 2.4 eV on Ni)", "starting_structure": "a calculated one from the Alexandria database"}, "ground_state": {"method": "r²SCAN+U", "program": "our DFT code", "energy_above_hull_meV_per_atom": 105, "magnetic_order": "antiferromagnetic"}, "notes_on_the_results": {"notes": ["Where the asymmetry is near 1, Vzz's sign and axis say little."]}, "run_times": {"this_property": ["Our DFT code, r²SCAN+U single point with electric field gradients (18 atoms, 200 k-points, spin-polarised): 31 s on 16 vCPUs (AMD EPYC)."]}}